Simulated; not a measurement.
{"formula": "SrCuTeF", "space_group": "P4/nmm", "property": "point defect", "of": {"defect": "F on Te's site"}, "method": {"name": "HSE06 supercell at one k-point, with the atoms held where r²SCAN left them after a search in PBEsol, and corrected for its size", "program": "VASP 6.6.1, with our DFT code for the band gap and the permittivities, and pydefect 0.10.1 for the correction", "known_error": "This sort of defect wasn't checked systematically, but donors' levels deeper than 0.1 eV were 0.3 eV from measured ones on average, and anion vacancies' 0.5 eV."}, "notes": ["Charges from +1 to −3 were calculated, in a supercell of 48 atoms whose images lie 9.5 Å apart. There, at one mean-value k-point, away from Γ, VASP relaxed 21 defect structures with PBEsol, and then, with r²SCAN, the best at each charge that the defect held. A relaxation stops, often at its first step in the second functional, once it is predicted to gain under 4 meV more in the first or 8 meV in the second, and that gain is counted. One that runs out of steps may have up to 50 meV left. The size correction (after Kumagai and Oba) uses a static permittivity of 12.1 to 13.1 by axis.", "Only the nearest neighbours are listed, so longer bonds may be left out.", "The remaining notes are on the crystal's structure and ground state.", "r²SCAN puts Cu's and Ag's filled d levels too high, so such a compound's gap is typically 0.6 to 1.1 eV too narrow, and can close.", "With spin–orbit coupling a gap in r²SCAN is usually too narrow, so it needn't be nearer the real one than the gap without."], "caution": "Some of these results are doubtful; see the notes after them.", "values": {"host_band_gap_eV": 2.54, "stable_charges": [1, -1, -2, -3], "transition_levels": [{"charges": "+1/-1", "above_valence_band_eV": 0.9, "below_conduction_band_eV": 1.65}, {"charges": "-1/-2", "above_valence_band_eV": 2.4, "below_conduction_band_eV": 0.14}, {"charges": "-2/-3", "above_valence_band_eV": 2.48, "below_conduction_band_eV": 0.06}]}, "structure": {"origin_choice": 2, "cell": {"a": 4.24, "c": 9.206}, "sites": [["Sr", "2c", 0.25, 0.25, 0.3542], ["Cu", "2a", 0.75, 0.25, 0], ["Te", "2c", 0.25, 0.25, 0.8262], ["F", "2b", 0.75, 0.25, 0.5]], "relaxed_in": "r²SCAN", "starting_structure": "a calculated one from the Materials Project"}, "ground_state": {"method": "r²SCAN", "program": "our DFT code", "energy_above_hull_meV_per_atom": 11, "magnetic_order": "none"}, "notes_on_the_results": {"notes": ["VASP then ran HSE06 on five of the defect's structures and on the perfect cell, with the atoms held. Those are the states that were stable in r²SCAN or might become so, and the hybrid hasn't tested any other charge. The valence-band top is the perfect cell's highest level, moved by r²SCAN's step from its k-point to the true top, and the gap of 2.5 eV is HSE06's by our DFT code. These values leave out spin–orbit coupling, which narrows the ground state's gap by 0.15 eV.", "As the Fermi level rises through the gap, the defect's charge goes from +1 to −1, then −2, then −3. (+1/−1) lies 0.90 eV above the valence-band top and 1.65 eV below the conduction-band bottom. It takes more than one electron at once (negative U), and there the charge 0 lies 0.43 eV higher. (−1/−2) lies 2.40 eV above the valence-band top and 0.14 eV below the conduction-band bottom. (−2/−3) lies 2.48 eV above the valence-band top and 0.06 eV below the conduction-band bottom.", "Counting from the valence-band top, the study from r²SCAN's energies, in the same gap, has (+1/−1) at 0.80 eV; (−1/−2) at 2.33 eV; (−2/−3) at 2.46 eV.", "At a charge of +1, it has 5 Sr at 2.54 to 3.35 Å and 4 F at 2.58 to 3.01 Å, where Te had 4 Cu at 2.66 Å and 4 Sr at 3.43 Å (of which 4 Cu are now 4.06 to 4.69 Å away), and lies 1.4 Å off the site, and 4 Cu atoms have moved 0.7 to 0.8 Å away from the defect's site. At a charge of −1, it has 4 F at 2.53 to 2.82 Å and 5 Sr at 2.56 to 3.16 Å, where Te had 4 Cu at 2.66 Å and 4 Sr at 3.43 Å (of which 4 Cu are now 3.44 to 3.79 Å away), and lies 1.7 Å off the site, and 2 Cu atoms have moved 0.9 Å towards the defect's site. At a charge of −2, with one unpaired electron and 55% of the atoms' spin on four Cu, it has 5 Sr at 2.50 to 3.26 Å and 4 F at 2.51 to 2.78 Å, where Te had 4 Cu at 2.66 Å and 4 Sr at 3.43 Å (of which 4 Cu are now 3.20 to 3.85 Å away), and lies 1.8 Å off the site, and one Cu atom has moved 1.3 Å towards the defect's site. At a charge of −3, it has 5 Sr at 2.41 to 3.24 Å, 4 F at 2.47 to 2.78 Å and 1 Cu at 2.91 Å, where Te had 4 Cu at 2.66 Å and 4 Sr at 3.43 Å (of which 3 Cu are now 2.99 to 3.84 Å away), and lies 1.9 Å off the site, and 2 Cu atoms have moved 1.2 to 1.3 Å towards the defect's site.", "That near the conduction-band bottom, and at so high a charge, (−1/−2) and (−2/−3) may not lie in the gap at all, given the error of the correction for the cell's size.", "The charge −2 is stable by only 0.04 eV, which is within this method's error, so it may not be stable at all. HSE06 often makes so wide a gap too narrow, by a few tenths of an eV or, in the widest, by over 2 eV, so levels may lie further from one edge or both than is given, and one just inside the true gap may be missed."]}, "run_times": {"this_property": ["Our DFT code, r²SCAN single point (8 atoms, 64 k-points): 6 s on 4 vCPUs (AMD EPYC).", "Our DFT code, HSE06 single point (8 atoms, 64 k-points): 17 s on 16 vCPUs (AMD EPYC).", "Our DFT code, r²SCAN single point with band energies (8 atoms, 128 k-points, bands at 4 k-points): 9 s on 4 vCPUs (AMD EPYC).", "Our DFT code, r²SCAN DFPT Γ-point phonons, permittivity and Born charges with their ground state (8 atoms, 100 k-points, further k-points of its own for the field's response): 28 s on 16 vCPUs (AMD EPYC).", "pydefect, finite-size charge corrections, 26 runs: 2 to 4 s each on 4 vCPUs (AMD EPYC), summing to 67 s.", "Its runs, timed or not, include those on the perfect crystal, and the semilocal search for the defect's structures."]}}